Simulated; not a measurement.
{"material": "amorphous Si₆₆B₂₅Li₉ oxide", "nominal_atomic_percent": {"B": 9.12, "Li": 3.28, "O": 63.5, "Si": 24.09}, "how_its_cells_were_made": "The learned potential PET-MAD-S 1.6 cooled 6 melts of about 100 atoms (starting temperature 4400 to 4500 K) at 120 K/ps, with its pressure corrected to DFT's, to 45% of their starting temperature, and then to 300 K in a few ps. VASP, in r²SCAN+rVV10 without spin, then relaxed each glass's atoms and volume at 0 K. Springs kept the hot anions from pairing. So fast a quench leaves more disorder than a real glass has, and the composition may really crystallise or unmix.", "caution": "Some of these results are doubtful; see the notes after them.", "cell": "Number 6 of 6. One cell's values scatter about the glass's.", "atoms_in_the_cell": {"B": 9, "Li": 3, "O": 63, "Si": 24}, "structure": {"method": "A learned potential's quench, last relaxed in r²SCAN+rVV10 by our DFT code.", "cubic_cell_side_angstrom": 11.524, "positions_angstrom": {"B": [[2.0, 6.67, 5.2], [7.24, 10.04, 8.79], [7.1, 4.1, 3.69], [5.35, 2.71, 4.82], [1.48, 2.2, 5.96], [10.06, 8.88, 1.38], [8.48, 3.83, 5.64], [7.28, 9.22, 6.52], [8.34, 6.1, 6.09]], "Li": [[11.45, 7.64, 3.76], [7.86, 5.67, 9.88], [10.83, 5.84, 5.26]], "O": [[7.32, 2.39, 9.1], [5.05, 6.76, 6.54], [3.34, 8.92, 10.33], [8.02, 9.26, 9.61], [3.11, 6.86, 2.14], [0.84, 5.64, 1.36], [5.02, 11.49, 2.03], [2.78, 7.7, 4.63], [9.64, 1.24, 1.69], [5.88, 3.87, 4.29], [5.24, 1.6, 4.03], [7.96, 0.89, 11.26], [6.58, 8.65, 5.49], [7.0, 11.34, 9.04], [10.8, 8.45, 7.53], [9.72, 1.77, 8.17], [0.11, 3.43, 8.68], [9.19, 5.0, 5.98], [4.08, 9.17, 2.85], [0.25, 1.88, 6.5], [11.03, 6.01, 8.55], [3.23, 4.52, 1.05], [2.51, 6.54, 11.1], [6.64, 9.49, 7.69], [10.34, 8.06, 10.07], [2.44, 6.22, 6.46], [2.58, 2.25, 2.22], [8.22, 3.57, 4.34], [7.23, 4.77, 2.53], [3.35, 0.0, 9.94], [0.93, 6.22, 4.61], [1.29, 7.83, 9.13], [9.13, 4.25, 8.92], [10.13, 7.61, 5.07], [8.3, 3.29, 0.67], [5.49, 1.31, 10.59], [2.93, 10.52, 0.87], [0.04, 1.01, 11.46], [11.47, 3.18, 1.36], [4.11, 4.58, 7.68], [9.77, 5.18, 1.71], [3.19, 2.35, 11.14], [8.05, 3.07, 6.67], [5.19, 7.05, 3.88], [8.59, 7.04, 7.06], [10.16, 10.75, 10.02], [7.24, 6.11, 5.29], [10.9, 4.76, 10.86], [4.9, 2.63, 6.1], [9.21, 9.3, 0.49], [1.12, 10.32, 10.55], [5.01, 2.62, 1.55], [0.45, 0.89, 2.59], [3.69, 6.88, 8.74], [4.05, 2.13, 8.57], [7.18, 1.43, 2.25], [2.73, 11.37, 3.35], [2.35, 2.86, 6.76], [10.89, 8.52, 2.2], [0.49, 0.78, 8.9], [8.62, 9.51, 6.41], [1.78, 1.89, 4.69], [7.74, 5.82, 0.07]], "Si": [[8.25, 1.75, 1.09], [9.62, 8.21, 6.42], [3.49, 2.95, 1.1], [3.87, 3.05, 7.26], [6.96, 1.09, 10.01], [11.27, 7.59, 8.81], [2.72, 10.32, 10.81], [0.07, 11.49, 10.24], [2.42, 5.9, 1.05], [8.55, 2.87, 8.21], [11.17, 1.6, 1.39], [3.79, 6.13, 7.32], [10.71, 4.61, 9.29], [1.89, 1.21, 3.24], [9.43, 9.36, 10.37], [3.99, 1.47, 10.04], [3.77, 7.68, 3.37], [3.69, 10.61, 2.29], [5.97, 7.17, 5.28], [11.11, 4.71, 0.96], [11.33, 1.96, 8.05], [8.21, 4.86, 1.21], [2.71, 7.52, 9.83], [5.6, 1.41, 2.46]]}}, "density": {"method": "The volume that VASP's r²SCAN+rVV10 gave after the learned potential's quench.", "known_error": "It was 4% from the measured density (root mean square) in 45 oxide glasses and dense films.", "caution": "Some of these results are doubtful; see the notes after them.", "g_per_cm3": 1.95, "notes_on_the_results": {"caution": ["In this cell, 9.3% of the volume lies over 2.2 Å from any atom, where another cell of this glass has 2%. Such holes can put the density, the conductivity and the dielectric constants far under a dense film's."]}}, "thermal_conductivity": {"method": "Calculated by the harmonic theory of Allen and Feldman, in r²SCAN+rVV10 without spin, by our plane-wave PAW DFT code. That relaxed the cell's atoms again at its volume, to 0.003 eV/Å, and found its force constants by perturbation theory, at 500 eV and Γ. They were interpolated to 4×4×4 wavevectors, with the long-ranged forces of the Born charges. A mode's diffusivity sums its couplings to the others by the heat flux, and we gave that sum's delta function a Gaussian's standard deviation of 1.6 meV, which is four spacings of the lower half of the modes. The modes have Bose–Einstein statistics, and the structure is frozen at every temperature. Anharmonicity, the long free paths of sound waves, any electrons' heat and a film's interfaces are left out.", "known_error": "It usually reads low, and it failed its check on films. For about 55 bulk oxide glasses at room temperature, it gave a median 0.8 of the measured value, and 0.65 to 1.1 for eight in ten. About a quarter of those were measured as diffusivities, which we multiplied by our own heat capacities. For 19 oxide and nitride films the median was 0.8 too, but that range was 0.5 to 1.6, and it predicted the changes between one laboratory's films no better than assuming none. In–Zn and In–Ga–Zn oxides read 0.45 to 0.75, and no oxide of Hf or Zr could be checked. Other temperatures are nearly unchecked, and the cold values can be much lower still, as Si₃N₄'s was at 100 K.", "cautions": ["Some of these results are doubtful; see the notes after them."], "at_300_k_w_per_m_k": 0.839, "along_x_y_and_z_at_300_k_w_per_m_k": [0.736, 0.801, 0.982], "by_temperature_w_per_m_k": {"100 K": 0.447, "150 K": 0.6, "200 K": 0.707, "250 K": 0.783, "300 K": 0.839, "400 K": 0.917, "500 K": 0.966, "600 K": 0.998}, "notes_on_the_results": {"cautions": ["In this cell, some interpolated modes away from Γ are imaginary, and are left out."]}}, "dielectric_response": {"method": "Perturbation theory in r²SCAN+rVV10 by our DFT code, on a shifted 2×2×2 mesh, with the ions' part from the harmonic modes at Γ. One soft mode can dominate that part in a cell.", "known_error": "These weren't themselves checked against measurements. In 356 oxide cells both constants were a median 2% above those of a method in VASP, whose static constant erred by about 25% against measured oxides. That one was 1.6 to 1.8 times too high for five of nine films with much La or Zr, and only 0.4 to 0.6 of the four highest measured constants, those of Nb₂O₅, SrTa₂O₆, LaLuO₃ and a bismuth borate.", "electronic_dielectric_constant": 2.04, "static_dielectric_constant": 3.83, "mean_born_charges_e": {"B": 2.11, "Li": 1.03, "O": -1.57, "Si": 3.2}}, "notes_on_the_results": {"caution": ["In this cell, as last relaxed in r²SCAN+rVV10 by our DFT code, boron has only two neighbours within 2 Å at 1 of 9 sites. The learned potential's fast quench often leaves such atoms, which a real glass needn't have. In r²SCAN+rVV10, cells with them typically have a harmonic mode at 1,800 to 2,100 cm⁻¹, which cells without them lack."]}, "run_times": ["r²SCAN+rVV10 relaxation, perturbation theory with a field and Allen–Feldman sums in our DFT code (99 atoms): 449 s on 16 vCPUs (AMD EPYC)."]}